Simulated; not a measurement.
{"series": "on bare Pt(111): a precursor of Al dissociates at its bond to Me", "what_changes": "the rest of the precursor", "about": "These values are gathered from the members' own records, and the series may have further members that aren't given here. A pair of members is compared in the methods that have both. The methods disagree on it if two put it in opposite orders, each by more than any stated margin, and it's otherwise too close to tell if one is within that margin. Signs are counted likewise. A percentage is null where the mean size is within the margin. Agreement between methods doesn't show that they're right.", "quantities": [{"quantity": "the saddle's energy from the gas, in eV", "methods_and_checks": ["Plane-wave PAW DFT on slabs in the DFT code, with no zero-point terms. A learned potential proposed the structures, r²SCAN+rVV10 converged them, and any other method is a single point on those. This sort of step missed our check against measurements. Against 10 barriers from the gas to the dissociation of H₂, CH₄ and NH₃ on elemental metals, derived from experiments, r²SCAN+rVV10 was off by 0.34 eV on average (55% of their mean size), and too low in 9. Of 24 differences over 0.3 eV between those cases, r²SCAN+rVV10 had the right sign in 24, and was off by 0.26 eV (35%) on average. Most of the references are for a rigid face, where ours relaxes. That of H₂ on Ru is on the way in from the gas, where ours is a later saddle. No precursor was checked. RPBE has no dispersion term, so can put a state that dispersion binds, as it does a large adsorbed molecule, far too high. The methods' agreement is therefore also counted without it."], "members": [{"member": "AlMe₂(OiPr) monomer", "note": "Its own record lists a doubt. Its path starts with one bond already parted, for which no saddle was located.", "r²SCAN+rVV10": -2.84, "rev-vdW-DF2": -2.36, "RPBE": -0.66}, {"member": "AlMe₃ monomer", "note": "Its own record lists a doubt. Its path starts with one bond already parted, for which no saddle was located.", "r²SCAN+rVV10": -3.01, "rev-vdW-DF2": -2.54, "RPBE": -1.2}], "agreement": {"margin": 0.03, "all methods but RPBE": {"on_each_member's_sign": {"agree": 2, "disagree": 0}, "on_each_pair's_order": {"agree": 1, "disagree": 0}}, "all methods": {"on_each_member's_sign": {"agree": 2, "disagree": 0}, "on_each_pair's_order": {"agree": 1, "disagree": 0}}, "rev-vdW-DF2 against r²SCAN+rVV10": {"on_each_member's_sign": {"agree": 2, "disagree": 0}, "on_each_pair's_order": {"agree": 1, "disagree": 0}, "mean_difference": 0.475, "mean_absolute_difference_as_percent_of_the_mean_size": 16.2, "mean_absolute_difference_in_changes_between_members_as_percent_of_their_mean_size": 5.9}, "RPBE against r²SCAN+rVV10": {"on_each_member's_sign": {"agree": 2, "disagree": 0}, "on_each_pair's_order": {"agree": 1, "disagree": 0}, "mean_difference": 1.99, "mean_absolute_difference_as_percent_of_the_mean_size": 68.2, "mean_absolute_difference_in_changes_between_members_as_percent_of_their_mean_size": 217.6}}}]}